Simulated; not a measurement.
{"formula": "Mg3VO4", "space_group": "Cmmm", "property": "magnetic ordering temperature, exchange couplings and magnons", "method": {"name": "r²SCAN linear response, with a classical Monte Carlo", "program": "The DFT code and UppASD 6.0.2", "known_error": "On insulators it came within a fifth of the measured ordering temperature for 10 of 16 in our first test, but within a quarter for only 3 of 11 in a second, where it gave 0.5 to 5 times the measured one."}, "notes": ["These values belong to the calculated collinear order, which may well not be the real one, and another order would have others.", "The spins are turned slightly, with all the electrons free to relax, and the energy is mapped on E = −Σ J e·e over pairs of unit vectors, so a positive J favours parallel spins.", "The response is on a k-mesh of 180 points, with 172 empty bands and a smearing of 0.05 eV.", "The response leaves out the U with which the crystal was relaxed.", "The model leaves out anisotropy, which can hold a collinear order against a small gain.", "The Curie–Weiss temperature is much rougher than an ordering temperature, and can have the wrong sign where couplings compete.", "A coupling's neighbours are the number of such pairs that an atom of its first site has, on average.", "With the same couplings, quantum spins S would have mean-field and Curie–Weiss temperatures (S + 1)/S times as large as these classical ones.", "The remaining notes are on the crystal's structure and ground state.", "In our tests on oxides, the gap in r²SCAN with a U missed measured ones by 0.5 eV on average, and was about as often too wide as too narrow.", "r²SCAN+U can choose the wrong magnetic order, or give one to a crystal that really has none."], "caution": "Some of these results are doubtful; see the notes after them.", "values": {"neel_temperature_K": null, "mean_field_temperature_K": 593, "curie_weiss_temperature_K": -553, "model_keeps_the_order": false, "magnon_bandwidth_meV": null, "mean_spins_with_what_they_induce_μB": {"V": 2.87}, "chief_couplings": [{"pair": "V–V", "distance_Å": 2.98, "neighbours": 2, "spins": "opposed", "J_meV": -72.2}, {"pair": "V–V", "distance_Å": 5.95, "neighbours": 2, "spins": "parallel", "J_meV": 3.6}, {"pair": "V–V", "distance_Å": 6.0, "neighbours": 8, "spins": "opposed", "J_meV": -0.41}]}, "structure": {"cell": {"a": 6.017, "b": 8.494, "c": 2.976}, "sites": [["Mg", "2a", 0, 0, 0], ["Mg", "4f", 0.25, 0.25, 0.5], ["V", "2b", 0.5, 0, 0], ["O", "4h", 0.2414, 0, 0.5], ["O", "4i", 0, 0.2467, 0]], "relaxed_in": "r²SCAN+U (U = 1 eV on V)", "starting_structure": "a calculated one from the Open Quantum Materials Database"}, "ground_state": {"method": "r²SCAN+U", "program": "dft", "energy_above_hull_meV_per_atom": 6, "magnetic_order": "antiferromagnetic"}, "notes_on_the_results": {"notes": ["In this calculation it is an insulator.", "All of one atom's couplings add up to: V +153 meV. In such a sum each counts as positive where it favours this order. The model fades them out between 7 and 14 Å, and each sum is of the faded ones, though the chief couplings are given whole. In the model, parallel spins lie 148 meV per spin above this order, with the structure held.", "Cooled in UppASD, the model ends in a spiral or canted state, 0.11 meV per spin below this order. That gain is 0.1% of the cooled state's energy. In that state the V–V pairs at 5.20 Å that are parallel in this order have a mean cosine of +0.63, and the V–V pairs at 6.00 Å that are opposed in this order have a mean cosine of −0.63.", "In a classical Monte Carlo (UppASD) the cooled state orders at 67 K, against 593 K in mean field. Since that state isn't the collinear order that was calculated, only the mean-field figure, which is nearly the same for both, is given as a value. Its couplings of over a twentieth of the strongest join the spins only into chains. The Monte Carlo's figure then rests on what little holds the order together, and on the shape of the sample that was simulated, so it isn't given as a value. Whether and where the real crystal orders would also depend on quantum fluctuations and on the anisotropy, which is left out.", "The remaining notes are on the crystal's structure and ground state.", "The lowest calculated mixture of competing phases rests on the fitted energy of V, with which that metal's compounds are usually off by 0.1 eV for each of its atoms, and seldom by over 0.3. Alloys and other metal-rich compounds of V are left out in r²SCAN+U, and one of them might lower the mixture."]}, "run_times": {"this_property": ["r²SCAN single point (16 atoms, 5×5×5 k-mesh, spin-polarised, light settings): 7 s on 4 vCPUs (AMD EPYC).", "r²SCAN single point with exchange couplings (16 atoms, 180 k-points, spin-polarised): 84 s on 16 vCPUs (AMD EPYC).", "UppASD, classical Heisenberg Monte Carlo temperature scan with the model's ground state and spin waves (2 spins and 154 couplings per cell, supercells of some thousands of spins): 26 s on 16 vCPUs (Intel Xeon).", "Together these used 30 vCPU-minutes."]}}